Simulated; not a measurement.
{"formula": "Ra2TaMoO6", "space_group": "Fm-3m", "property": "Bader charges", "method": {"name": "r²SCAN+U (U = 2.7 eV on Mo), with Bader's analysis of the density", "program": "our DFT code", "known_error": "In our tests on over 100 crystals, our DFT code's and VASP's mean charges of an element differed by 0.01 e in the median, and by about 0.3 e at most, in perchlorates, where our DFT code's match a calculation with all the electrons."}, "notes": ["A Bader charge is not an oxidation state: in a salt it's usually smaller, and in an alloy it also counts how the atoms share the space.", "Our own script averages the atoms' charges, and gives any maximum of the density on a bond between two like atoms of a non-metal or metalloid to those atoms.", "The values leave out spin–orbit coupling.", "The remaining notes are on the crystal's structure and ground state.", "Nearly all the compounds of Ra from which the hull is built are copies of like elements' compounds, so a missing competing phase is likelier than usual.", "The gap in r²SCAN+U may be too narrow, but a U on Mo or W can also open a gap in a crystal that is really a metal.", "r²SCAN+U can choose the wrong magnetic order, or give one to a crystal that really has none."], "caution": "The crystal's structure or ground state is in some doubt; see the notes after the results.", "values": {"mean_charges_e": {"Ra": 1.62, "Ta": 2.94, "Mo": 1.98, "O": -1.36}, "mean_basin_volumes_Å3": {"Ra": 23.7, "Ta": 9.0, "Mo": 12.2, "O": 12.6}}, "structure": {"cell": {"a": 8.325}, "sites": [["Ra", "8c", 0.25, 0.25, 0.25], ["Ta", "4a", 0, 0, 0], ["Mo", "4b", 0.5, 0.5, 0.5], ["O", "24e", 0.241, 0, 0]], "relaxed_in": "r²SCAN+U (U = 2.7 eV on Mo)", "starting_structure": "a guess, made by putting other elements into another crystal's structure, with its cell estimated from like compounds, by learned potentials and a fit to DFT's volumes"}, "ground_state": {"method": "r²SCAN+U", "program": "our DFT code", "energy_above_hull_meV_per_atom": 0, "magnetic_order": "antiferromagnetic"}, "notes_on_the_results": {"notes": ["The remaining notes are on the crystal's structure and ground state.", "The lowest calculated mixture of competing phases rests on the fitted energy of Mo, with which that metal's compounds are usually off by 0.1 eV for each of its atoms, and seldom by over 0.3. Alloys and other metal-rich compounds of Mo are left out in r²SCAN+U, and one of them might lower the mixture."]}, "run_times": {"this_property": ["Our DFT code, r²SCAN+U single point with Bader charges (20 atoms, 150 k-points, spin-polarised): 28 s on 16 vCPUs (Intel Xeon)."]}}